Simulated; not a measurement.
{"fragment": "H", "formula": "H", "covered_by": "N*, 17 in the cell, or 14.6 a nm²", "face": "Al₃Sc(111)", "about": "Part of a network of reactions for the thermal atomic layer deposition of Al3Sc on itself. The slab was cut from the crystal at rev-vdW-DF2's lattice (a = 4.094 Å), and is 7.3 Å thick, with its lowest 50% of atoms held and Al and Sc outermost. In rev-vdW-DF2 it had the lowest surface energy of 9 endings of 5 low-index faces that aren't polar, each in its smallest cell, at chemical potentials midway between those of the film's equilibria with its two neighbouring solids. In rev-vdW-DF2's tests of this slab with Cl, CO and an adatom, a finer k-mesh than the energies' moved an energy of adsorption by up to 0.03 eV (2.3%), a wider cell (where the site was the same) by 0.04 eV (2.8%), and more held layers by 0.11 eV (7.6%), where the percentages are of those energies' mean size.", "method": "Plane-wave PAW DFT in our DFT code. rev-vdW-DF2 made the structures and vibrations, from starts that learned potentials proposed, and r²SCAN+rVV10, optB88-vdW and RPBE are single points on those structures. optB88-vdW is close kin to rev-vdW-DF2, so their agreement shows little. RPBE has no dispersion, so it binds large fragments too weakly, to the slab and to each other. A star marks what is adsorbed. Energies are electronic, with no zero-point energy unless they say so. PET-MAD ran with D3 dispersion. The slab is Al48Sc16, with its lowest 32 atoms held, in a cell of 1.16 nm² by 22.5 Å, with a dipole correction. Its k-mesh is 2×2 shifted for structures and 3×3 shifted for energies, which are extrapolated from a Gaussian smearing of 0.2 eV. Each energy had a search for lower electronic states. rev-vdW-DF2's also tested for a magnet, and the other methods have spin only where it found one. In a bond or a structure the slab's atoms are marked (s) and the layer's (l), and z is from the slab's highest atom under the layer alone. Atoms count as bonded within 1.22 times the sum of their covalent radii plus 0.1 Å, and hollows of different stacking aren't told apart. Wavenumbers are with the slab held still, so by the reduced mass the stretch of a bond to one of its atoms is too low, by up to about half where that atom is much the lighter. The layer is held still too, so the stretch of a heavy atom's bond to one of its light atoms can be several times too low. The layer's copies are spectators, and whatever the equation names is added to them. Every structure has that same count, which stay whole on the slab but are arranged anew, and its energy is taken against the layer alone, as its own search arranged it, which needn't be the lowest way. What is added can squeeze the spectators into the rest of a small cell, which can cost more than on a wide face at this coverage. Only a metal atom that is added, bare or in a complex, may bond to spectators, and not if one of its ligands is their like. Any other bond to one counts as another species, and so as another step. Whether such a layer would form, or last at a process's temperature, isn't tested here.", "the_layer_alone_in_rev-vdW-DF2": {"copies_by_their_bonds": {"N to 3 Al and 1 Sc": 6, "N to 2 Al and 1 Sc": 6, "N to 3 Al and 2 Sc": 4, "N to 3 Al": 1}, "copies_under_a_slab_atom": 8, "it_rebuilds_the_face": "It moves atoms of the slab by up to about 1.7 Å."}, "known_errors": ["Against 9 binding energies of H, O and small molecules on Ru, Rh and Ir, derived from measurements, the mean absolute error was 0.33 eV (29% of the mean size) in rev-vdW-DF2, 0.49 (43%) in r²SCAN+rVV10, 0.33 (29%) in optB88-vdW and 0.29 (25%) in RPBE. In rev-vdW-DF2, all of them were too strong. RPBE's error is mostly that of NH₃ and two alkanes, which it binds too weakly or not at all. In rev-vdW-DF2, 7 differences between them of over 0.2 eV (0.61 on average) were 25% off, and 100% had the right sign. So rev-vdW-DF2 missed our pass mark (0.2 eV and 25%, with differences under 50% off and 85% right in sign). Trends between faces are barely tested. No measured case had a halogen, a precursor or a large ligand, or was on Mo or a compound.", "That check is of clean faces. Among spectators only two values were checked, water's binding among O on Ru and CO's barrier to burning among O on Rh (with 0.44 of a layer, against the measured 0.5), and the mean absolute error was 0.18 eV (20% of the mean size) in rev-vdW-DF2, 0.33 (37%) in r²SCAN+rVV10, 0.18 (21%) in optB88-vdW and 0.27 (30%) in RPBE. These are too few for a pass.", "A lower arrangement may exist. A fragment that is no step's reactant has seldom had such a start.", "Of 161 random states and tops on covered faces, a search twice as long from another seed found one lower by over 0.1 eV for 29 (18%), by 1.12 eV at most, and only a higher one for 25. It found one for 1 of the 2 that had none.", "In 14 random cases with no spin in the narrower cells, VASP's r²SCAN+rVV10 gave the saddles' heights over their two ends within 0.008 eV of this program's on average (1.0% of their mean size), and 0.04 eV at worst."], "search": "The learned potential PET-MAD relaxed 64 starts, and then 32 changes to the lowest. Some were set aside, as two spectators came within bonding distance (27 starts); it bonded to a spectator (14 starts); one of the slab's atoms left its site (1 start). Another learned potential relaxed the lowest again. DFT relaxed 2 of the proposed structures.", "reaction": "0.5 H2(g) → H*", "its_energy_eV": {"covered": {"rev-vdW-DF2": -0.89, "r²SCAN+rVV10": -1.06, "optB88-vdW": -0.9, "RPBE": -0.76, "range": "0.30 eV, 33% of their mean size (0.17 eV without RPBE)", "signs": "agree"}, "clean": {"rev-vdW-DF2": -0.43, "r²SCAN+rVV10": -0.51, "optB88-vdW": -0.43, "RPBE": -0.3}}, "rise_from_the_clean_face_eV": {"rev-vdW-DF2": -0.46, "r²SCAN+rVV10": -0.56, "optB88-vdW": -0.47, "RPBE": -0.46, "range": "0.10 eV, 21% of their mean size (0.10 eV without RPBE)", "signs": "agree"}, "in_rev-vdW-DF2": {"bonded": "H to 2 Al", "bonded_on_the_clean_face": "H to 2 Al and 1 Sc", "bonds_to_the_slab_Å": {"H1–Al(s)": [1.8, 1.82]}, "bader_charge_e": "not given, as its basins were doubtful", "work_function_eV": {"the_layer_alone": 3.45, "with_it": 3.3}, "wavenumbers_cm-1": "735 1143 1235", "to_the_nearest_spectators_Å": ["H1–N(l) 2.58", "H1–N(l) 2.65", "H1–N(l) 2.84"], "structure_Å": "H1 0.00 0.00 -0.01; Al(s) 1.56 -0.32 -0.88; Al(s) -0.11 1.64 -0.75; N(l) -1.35 0.99 -1.97; N(l) 1.74 1.54 -1.28; N(l) 0.87 -1.23 -2.42"}, "notes_on_the_results": {"doubts": ["H*, with the layer, moves an atom of the slab by about 2.26 Å, so it doesn't simply lie on the face as that was cut."]}, "run_times": ["a search for a fragment's layers with the learned potential PET-MAD (84 atoms): 2,096 s on 16 vCPUs (AMD EPYC).", "anneals by molecular dynamics, and relaxations with a learned potential, and not DFT (81 atoms): 100 s on one shared H100.", "relaxations with a learned potential, and not DFT, 2 runs (81 to 82 atoms): 1 s each on one shared H100.", "rev-vdW-DF2 relaxation of a slab in our DFT code, 7 runs (81 to 82 atoms): 51 to 116 s each on 16 vCPUs (AMD EPYC, Intel Xeon).", "rev-vdW-DF2 single point on a slab in our DFT code, with a search for lower electronic states, 5 runs (81 to 82 atoms): 16 to 257 s each on 16 vCPUs (AMD EPYC, Intel Xeon).", "a search for a fragment's poses with the learned potential PET-MAD (65 atoms): 67 s on 16 vCPUs (AMD EPYC).", "a search for a fragment's poses among spectators with the learned potential PET-MAD (82 atoms): 330 s on 16 vCPUs (Intel Xeon).", "r²SCAN+rVV10 single point on a slab in our DFT code, with a search for lower electronic states, 3 runs (81 to 82 atoms): 79 to 283 s each on 16 vCPUs (AMD EPYC, Intel Xeon).", "optB88-vdW single point on a slab in our DFT code, with a search for lower electronic states, 3 runs (81 to 82 atoms): 25 to 76 s each on 16 vCPUs (AMD EPYC, Intel Xeon).", "RPBE single point on a slab in our DFT code, with a search for lower electronic states, 3 runs (81 to 82 atoms): 23 to 41 s each on 16 vCPUs (AMD EPYC, Intel Xeon).", "rev-vdW-DF2 force constants of an adsorbate by finite differences in our DFT code (82 atoms): 125 s on 16 vCPUs (Intel Xeon)."]}